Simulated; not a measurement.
{"material": "amorphous SiO₂/largely crystalline HfO₂ with an oxide layer of 50% Eu and 50% Rb", "family": "dipole layers between amorphous silica and largely crystalline hafnia", "design": {"dopant": "Eu", "codopant": "Rb", "share": 50}, "added_cations_1e14_per_cm2": {"Eu": 3.63, "Rb": 3.63}, "method": "Learned potentials made this structure. NEP89 quenched the two films, and PET-MAD relaxed them, and then, with every mass set to 25 u, melted the middle of the stack at 5000 K, held it at 3200 K for 4.5 ps, cooled it to 1400 K in 9 ps and then to 100 K, and relaxed it. r²SCAN in VASP at 420 eV (PAW, Γ point, dipole correction) then relaxed it for up to 12 steps, towards 0.12 eV/Å. Atoms tagged 0 stayed where the potentials put them, and those tagged 2 moved as one body. A threshold shift is the vacuum step of a blank, which is the same stack with a layer of HfO₂, less this stack's. The learned potential is poor for open 4f shells, so it melted Y in place of Eu, and only the DFT relaxation tells the two apart. There Eu is trivalent, with its 4f electrons held in the core, so their levels are left out of the gap. Our DFT code has no PAW file of Eu, Gd or Yb with 4f in the core, so VASP calculated these cells. The undoped ones are our DFT code's.", "check_against_measurements": "This method missed its check: for six elements, differences between mean shifts were 0.32 V off, where 0.25 was allowed and predicting no change gives 0.44. That supports a large change's direction, and not its size. The other quantities are unchecked. No measured shift was compared for Eu. No measured shift was compared for Rb.", "limits": "There is no silicon channel, gate metal or fixed charge, and the layer was put at the interface by hand. The potentials have no explicit long-range electrostatics. PET-MAD's energies favour large dipoles more than r²SCAN's do, so it probably exaggerates differences between layers. The slab's free faces can set its gap. The melt's height is fixed by an assumed volume for each oxide, which the added thickness mostly repeats.", "note": "This is one small glass. Its step scatters from glass to glass by 0.6 to 1.2 V, depending on the layer, so only the mean of many is a prediction. A state's shares are of its weight inside VASP's PAW spheres, and another division would give other shares.", "zero_of_the_shifts": "The blank only adds HfO₂ to HfO₂, which should shift nothing, yet its vacuum step lies 0.26 ± 0.05 V from that of the stack with no layer, for an unknown cause. So the zero of these shifts is unsure by about that much, and those from the blank were mostly more negative than the measured ones.", "threshold_shift_of_all_cells_V": {"mean": -1.35, "standard_error": 0.097, "cells": 124, "mean_from_the_stack_with_no_layer": -1.085}, "r2SCAN": {"vacuum_step_hafnia_less_silica_eV": -1.201, "slab_gap_eV": 3.353, "highest_filled_state_shares": {"O": 0.97, "Si": 0.01, "Hf": 0.0, "Rb": 0.0, "Eu": 0.0}, "lowest_empty_state_shares": {"O": 0.12, "Si": 0.0, "Hf": 0.88, "Rb": 0.0, "Eu": 0.0}, "threshold_shift_V": -0.576, "largest_force_left_eV_per_angstrom": 0.185, "dopants": {"Eu": {"effective_coordination_number": 5.92, "oxygen_bond_angstrom": 2.327, "share_of_its_oxygens_on_Si": 0.5, "share_of_its_oxygens_on_Hf": 0.56}, "Rb": {"effective_coordination_number": 5.92, "oxygen_bond_angstrom": 3.014, "share_of_its_oxygens_on_Si": 0.89, "share_of_its_oxygens_on_Hf": 0.16}}, "Si_O_Si_bridges": 42, "oxygens_on_one_Si": 12, "O_O_bonds": 0}, "structure_from_the_learned_potentials": {"cell_angstrom": [10.5, 10.5, 30.0], "elements": "O O Si O Si Si Si O O O O Si O O O O O O O Si O Si O Si O Si Si O O Si O Si O O O O O Si O O Si O Si Si O O Si O O O O Si Si O O O Si O Si O O O O O O O O Si O Si Si O O O O O Hf O O Hf Hf Hf O O Hf O O O O O Hf O O Hf Hf Hf Hf O O O O O Hf O Hf O O O Hf O O O O O O O Hf Hf Hf Hf Hf O Hf Hf O O O O O O Hf O O Hf O O O Hf O O Hf O O O O Rb Eu O O Rb O O Rb O O Eu Eu Eu O Rb", "tags": "1010111001001001011010101001001001000011101110100000010011100111011000101121211111112112222112121211112112212112222211111121211111112111122111111111111111111111", "positions_angstrom": [[5.967, 8.501, 13.108], [4.858, 1.587, 7.765], [4.951, 6.761, 9.661], [4.294, 5.002, 6.843], [1.93, 5.084, 14.229], [4.456, 8.128, 13.665], [5.445, 6.129, 15.923], [9.667, 4.363, 6.248], [8.791, 8.791, 8.391], [3.472, 1.336, 10.115], [9.619, 6.216, 7.911], [8.195, 3.984, 6.869], [4.103, 5.71, 10.581], [8.882, 0.385, 5.297], [7.023, 5.058, 6.512], [7.728, 2.736, 10.745], [2.601, 3.229, 6.032], [3.638, 9.506, 13.83], [8.5, 0.968, 12.552], [2.325, 1.642, 6.133], [9.883, 6.709, 12.487], [7.65, 1.052, 6.142], [3.848, 9.766, 16.462], [9.894, 7.629, 8.648], [8.04, 8.424, 11.717], [5.708, 5.776, 7.1], [1.197, 8.036, 6.372], [9.679, 4.822, 10.752], [0.794, 8.129, 7.969], [0.125, 5.529, 6.817], [5.716, 7.862, 10.551], [8.999, 10.402, 8.397], [2.305, 1.253, 7.736], [0.069, 9.15, 12.36], [0.942, 1.291, 5.39], [7.701, 0.554, 7.694], [5.988, 5.991, 8.688], [3.509, 1.893, 8.642], [3.621, 7.376, 12.478], [6.75, 6.003, 12.171], [3.136, 5.964, 11.852], [0.524, 9.231, 5.519], [6.664, 7.522, 11.883], [2.967, 10.219, 15.172], [0.611, 4.575, 13.244], [8.339, 3.732, 8.465], [0.188, 5.437, 11.891], [3.242, 3.494, 8.652], [4.696, 9.592, 7.208], [5.389, 7.23, 6.439], [7.774, 2.646, 6.09], [4.857, 0.524, 6.507], [4.173, 8.086, 7.116], [10.036, 2.366, 10.457], [3.883, 7.493, 8.61], [3.593, 0.827, 5.524], [8.951, 3.558, 9.996], [4.526, 2.889, 17.286], [9.623, 8.12, 11.636], [1.544, 5.079, 7.477], [6.196, 0.616, 5.609], [1.487, 9.594, 15.328], [5.679, 4.86, 15.07], [10.154, 7.61, 10.201], [0.556, 6.672, 5.751], [8.897, 0.22, 9.977], [1.61, 5.952, 11.265], [10.387, 0.167, 5.876], [2.803, 8.039, 6.256], [2.924, 4.26, 7.247], [8.759, 1.428, 11.072], [10.269, 0.291, 7.487], [4.987, 2.701, 21.207], [8.414, 1.016, 21.938], [6.033, 4.475, 22.88], [7.756, 9.738, 20.28], [1.758, 6.221, 23.857], [5.013, 6.242, 21.174], [3.308, 1.281, 15.081], [1.467, 6.397, 20.085], [5.48, 2.86, 19.12], [5.075, 1.08, 16.268], [8.643, 0.504, 18.101], [5.653, 8.196, 18.878], [9.443, 0.972, 23.634], [5.798, 0.949, 18.374], [0.396, 8.297, 20.372], [6.032, 0.974, 22.887], [8.229, 2.722, 23.981], [3.088, 7.973, 23.818], [6.921, 6.227, 22.261], [7.414, 6.361, 20.146], [4.149, 4.491, 19.448], [1.758, 9.718, 23.86], [4.029, 8.0, 21.959], [6.922, 2.723, 22.262], [1.423, 2.514, 20.109], [8.227, 6.216, 23.977], [8.375, 7.934, 21.957], [8.553, 8.353, 18.117], [2.992, 0.99, 20.117], [0.148, 7.666, 16.684], [9.445, 4.473, 23.622], [1.842, 2.894, 18.279], [6.806, 9.668, 18.19], [3.084, 0.97, 23.808], [0.007, 2.714, 22.918], [1.638, 9.446, 18.07], [6.922, 9.724, 22.265], [8.406, 4.481, 21.832], [2.598, 6.328, 22.002], [8.227, 9.718, 23.987], [0.006, 6.22, 22.921], [0.006, 9.718, 22.93], [6.031, 7.974, 22.888], [0.718, 4.468, 24.694], [3.72, 4.488, 21.728], [4.008, 0.936, 21.98], [8.801, 6.656, 16.808], [8.572, 4.507, 19.542], [2.966, 4.239, 17.422], [6.62, 4.448, 18.716], [9.444, 7.973, 23.63], [8.975, 7.854, 20.035], [3.086, 4.474, 23.806], [2.99, 7.931, 20.085], [6.494, 9.927, 16.28], [2.592, 9.71, 22.027], [0.366, 0.639, 20.181], [6.674, 6.636, 16.916], [5.548, 6.228, 18.976], [5.023, 9.734, 21.389], [0.718, 0.973, 24.703], [8.913, 1.149, 19.924], [9.19, 9.656, 15.145], [4.302, 6.01, 17.187], [1.823, 4.473, 20.676], [1.757, 2.719, 23.855], [0.717, 7.967, 24.702], [9.951, 6.037, 19.896], [1.899, 9.72, 19.961], [1.956, 5.974, 18.219], [6.23, 1.504, 14.767], [2.588, 2.627, 22.006], [4.622, 7.348, 15.075], [2.345, 9.383, 10.285], [2.436, 7.752, 16.828], [9.036, 4.909, 17.656], [1.792, 6.638, 14.639], [5.464, 3.371, 12.502], [3.13, 4.875, 13.066], [7.364, 2.578, 20.178], [1.878, 1.773, 12.395], [2.214, 4.228, 15.55], [9.91, 2.971, 19.791], [0.008, 8.012, 14.381], [10.213, 9.84, 16.999], [7.421, 10.292, 14.174], [8.891, 6.617, 14.936], [8.12, 4.132, 14.194]]}, "structure_after_r2SCAN": {"cell_angstrom": [10.5, 10.5, 30.0], "elements": "O O Si O Si Si Si O O O O Si O O O O O O O Si O Si O Si O Si Si O O Si O Si O O O O O Si O O Si O Si Si O O Si O O O O Si Si O O O Si O Si O O O O O O O O Si O Si Si O O O O O Hf O O Hf Hf Hf O O Hf O O O O O Hf O O Hf Hf Hf Hf O O O O O Hf O Hf O O O Hf O O O O O O O Hf Hf Hf Hf Hf O Hf Hf O O O O O O Hf O O Hf O O O Hf O O Hf O O O O Rb Eu O O Rb O O Rb O O Eu Eu Eu O Rb", "tags": "1010111001001001011010101001001001000011101110100000010011100111011000101121211111112112222112121211112112212112222211111121211111112111122111111111111111111111", "positions_angstrom": [[5.814, 8.486, 13.069], [4.858, 1.587, 7.765], [4.925, 6.743, 9.658], [4.294, 5.002, 6.843], [1.784, 5.127, 14.199], [4.289, 8.161, 13.611], [5.226, 6.164, 15.858], [9.667, 4.363, 6.248], [8.791, 8.791, 8.391], [3.486, 1.34, 10.119], [9.619, 6.216, 7.911], [8.195, 3.984, 6.869], [4.033, 5.713, 10.569], [8.882, 0.385, 5.297], [7.023, 5.058, 6.512], [7.662, 2.725, 10.718], [2.601, 3.229, 6.032], [3.48, 9.549, 13.747], [8.466, 1.012, 12.544], [2.325, 1.642, 6.133], [9.791, 6.774, 12.461], [7.65, 1.052, 6.142], [3.666, 9.89, 16.375], [9.894, 7.629, 8.648], [7.946, 8.458, 11.728], [5.708, 5.776, 7.1], [1.197, 8.036, 6.372], [9.543, 4.866, 10.756], [0.794, 8.129, 7.969], [0.125, 5.529, 6.817], [5.655, 7.871, 10.541], [8.999, 10.402, 8.397], [2.305, 1.253, 7.736], [-0.015, 9.235, 12.279], [0.942, 1.291, 5.39], [7.701, 0.554, 7.694], [5.988, 5.991, 8.688], [3.509, 1.893, 8.642], [3.469, 7.396, 12.426], [6.689, 6.005, 12.14], [3.019, 5.968, 11.808], [0.524, 9.231, 5.519], [6.581, 7.53, 11.88], [2.791, 10.297, 15.068], [0.466, 4.629, 13.231], [8.339, 3.732, 8.465], [0.064, 5.483, 11.872], [3.242, 3.494, 8.652], [4.696, 9.592, 7.208], [5.389, 7.23, 6.439], [7.774, 2.646, 6.09], [4.857, 0.524, 6.507], [4.173, 8.086, 7.116], [9.988, 2.416, 10.466], [3.883, 7.493, 8.61], [3.593, 0.827, 5.524], [8.88, 3.581, 10.004], [4.258, 2.977, 17.208], [9.537, 8.182, 11.597], [1.544, 5.079, 7.477], [6.196, 0.616, 5.609], [1.318, 9.676, 15.257], [5.47, 4.925, 14.966], [10.102, 7.609, 10.201], [0.556, 6.672, 5.751], [8.908, 0.238, 9.973], [1.498, 5.934, 11.212], [10.387, 0.167, 5.876], [2.803, 8.039, 6.256], [2.924, 4.26, 7.247], [8.721, 1.447, 11.059], [10.269, 0.291, 7.487], [4.675, 2.777, 21.115], [8.095, 1.091, 21.833], [5.716, 4.554, 22.759], [7.433, 9.809, 20.186], [1.442, 6.3, 23.736], [4.706, 6.323, 21.077], [3.132, 1.358, 14.934], [1.149, 6.471, 19.992], [5.187, 2.932, 19.038], [4.853, 1.208, 16.168], [8.286, 0.602, 18.034], [5.34, 8.255, 18.76], [9.127, 1.052, 23.514], [5.502, 1.035, 18.29], [0.074, 8.388, 20.225], [5.715, 1.054, 22.766], [7.913, 2.802, 23.86], [2.771, 8.052, 23.697], [6.604, 6.306, 22.141], [7.108, 6.444, 20.045], [3.857, 4.555, 19.367], [1.442, 9.798, 23.739], [3.715, 8.075, 21.852], [6.605, 2.803, 22.141], [1.102, 2.592, 20.03], [7.911, 6.296, 23.856], [8.058, 8.01, 21.848], [8.235, 8.439, 18.034], [2.665, 1.075, 20.049], [-0.105, 7.751, 16.68], [9.128, 4.552, 23.501], [1.558, 2.973, 18.223], [6.494, 9.755, 18.099], [2.767, 1.05, 23.687], [-0.31, 2.794, 22.798], [1.455, 9.568, 17.994], [6.605, 9.804, 22.144], [8.087, 4.56, 21.72], [2.291, 6.398, 21.899], [7.91, 9.798, 23.867], [-0.311, 6.3, 22.8], [-0.311, 9.798, 22.809], [5.714, 8.054, 22.768], [0.402, 4.547, 24.574], [3.404, 4.564, 21.626], [3.696, 1.016, 21.88], [8.557, 6.741, 16.751], [8.277, 4.58, 19.43], [2.697, 4.307, 17.38], [6.33, 4.512, 18.638], [9.127, 8.052, 23.51], [8.66, 7.932, 19.934], [2.769, 4.554, 23.686], [2.667, 8.001, 20.003], [6.25, 10.038, 16.198], [2.288, 9.784, 21.927], [0.044, 0.704, 20.012], [6.435, 6.677, 16.868], [5.27, 6.296, 18.895], [4.707, 9.812, 21.295], [0.401, 1.052, 24.583], [8.597, 1.232, 19.835], [8.994, 9.764, 15.081], [4.072, 6.024, 17.109], [1.507, 4.552, 20.578], [1.441, 2.799, 23.734], [0.4, 8.046, 24.581], [9.634, 6.121, 19.791], [1.593, 9.801, 19.882], [1.703, 6.027, 18.166], [6.025, 1.629, 14.686], [2.28, 2.713, 21.908], [4.425, 7.418, 15.042], [2.344, 9.392, 10.31], [2.279, 7.845, 16.789], [8.755, 4.97, 17.564], [1.654, 6.675, 14.63], [5.323, 3.381, 12.371], [2.991, 4.903, 13.044], [7.048, 2.642, 20.089], [1.754, 1.853, 12.311], [2.007, 4.243, 15.511], [9.596, 3.044, 19.7], [-0.16, 8.089, 14.344], [9.964, 9.98, 16.984], [7.198, 10.349, 14.071], [8.613, 6.732, 14.887], [7.94, 4.146, 14.225]]}, "run_times": ["melt and quench of 2 cells with the learned potential PET-MAD, 64 runs (160 atoms): 1,997 to 6,272 s each on 4 vCPUs (AMD EPYC, Intel Xeon).", "r²SCAN relaxation in VASP, 124 runs (160 atoms): 859 to 5,820 s each on 16 vCPUs (AMD EPYC, Intel Xeon).", "HSE06 single point in VASP, 4 runs (160 atoms): 1,174 to 1,704 s each on 16 vCPUs (AMD EPYC).", "r²SCAN relaxation in VASP, with no result as it passed its time limit: 24,004 s on 16 vCPUs (AMD EPYC)."]}